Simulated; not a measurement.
{"formula": "Sc3Ni2Ga7", "space_group": "Cmmm", "property": "plasma frequency and Fermi velocity", "method": {"name": "r²SCAN", "program": "The DFT code and BoltzTraP2 26.3.1", "known_error": "In our tests on 28 metals, its plasma frequencies missed the measured ones by 13% in the median and were mostly too high, most of all in the magnets Fe and FeSn, at 1.7 and 2.6 times the measured."}, "notes": ["BoltzTraP2 interpolated the bands from 805 irreducible k-points. The sums over the Fermi surface are at 300 K, without spin–orbit coupling. The plasma frequency is Drude's, unscreened. All electrons are taken to have one mean free path λ, which isn't calculated. Correlations that make electrons heavier are left out."], "structure": {"cell": {"a": 4.005, "b": 24.995, "c": 3.972}, "sites": [["Sc", "2a", 0, 0, 0], ["Sc", "4j", 0, 0.318, 0.5], ["Ni", "4i", 0, 0.1313, 0], ["Ga", "2c", 0.5, 0, 0.5], ["Ga", "4i", 0, 0.2226, 0], ["Ga", "4i", 0, 0.416, 0], ["Ga", "4j", 0, 0.0838, 0.5]], "relaxed_in": "r²SCAN", "starting_structure": "a calculated one from the Alexandria database"}, "values": {"plasma_frequency_eV": 4.21, "rms_fermi_velocity_1e5_m_per_s": 5.04, "resistivity_times_mean_free_path_1e-16_ohm_m2": 15.0, "lowest_plasma_frequency_eV": 2.8, "highest_plasma_frequency_eV": 4.82, "resistivity_times_mean_free_path_along_best_axis_1e-16_ohm_m2": 12.1, "resistivity_times_mean_free_path_along_worst_axis_1e-16_ohm_m2": 28.7}, "ground_state": {"method": "r²SCAN", "program": "dft", "energy_above_hull_meV_per_atom": 52, "magnetic_order": "none"}, "notes_on_the_results": {"notes": ["The plasma frequency is 4.82 eV along c, 4.71 along a and 2.80 along b, with a root mean square of 4.21. On their own k-mesh, these sums have 0.44 states per eV and atom at the Fermi level.", "The resistivity times λ is 12.1 × 10⁻¹⁶ Ω m² along c, 12.1 along a and 28.7 along b, with a harmonic mean of 15.0.", "The remaining notes are on the crystal's structure and ground state.", "The crystal's relaxation began in space group P2/m with 12 atoms in the primitive cell, and ended within 0.03 Å of the higher symmetry of space group Cmmm."]}, "run_times": {"this_property": ["r²SCAN single point with band energies, 5 runs (12 atoms, 240 k-points): from 15 s (bands at 320 k-points) to 41 s (bands at 805 k-points) on 16 vCPUs, summing to 2.0 min.", "BoltzTraP2, band interpolation and Boltzmann transport, 3 runs (12 atoms, 8 bands): from 4 s (292 irreducible k-points) to 6 s (805 irreducible k-points) on 4 vCPUs (AMD EPYC), summing to 15 s.", "Together these used 33 vCPU-minutes."]}}